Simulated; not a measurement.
{"formula": "SiC", "space_group": "P6_3mc", "property": "point defect", "of": {"defect": "interstitial C"}, "method": {"name": "r²SCAN supercell at one k-point, searched from several starting structures in PBEsol, corrected for its size, and set against HSE06's band edges", "program": "VASP 6.6.1, with our DFT code for the band edges and the permittivity, and pydefect 0.10.1 for the correction", "known_error": "This sort of defect wasn't checked systematically, but donors' levels deeper than 0.1 eV were 0.4 eV from measured ones on average, and anion vacancies' 0.6 eV; formation energies were 0.5 eV off for Schottky and Frenkel pairs, nearly all in halides, and a like calculation of neutral oxygen vacancies was 0.8 eV off."}, "notes": ["Charges from +4 to −2 were calculated, in a supercell of 288 atoms whose images lie 9.2 Å apart. There, at one mean-value k-point, away from Γ, VASP relaxed 31 defect structures with PBEsol, and then, with r²SCAN, the best at each charge that the defect held. A relaxation stops, often at its first step in the second functional, once it is predicted to gain under 4 meV more in the first or 8 meV in the second, and that gain is counted. One that runs out of steps may have up to 50 meV left. The size correction (after Kumagai and Oba) uses a static permittivity of 9.8 to 10.3 by axis.", "Each charge's spin was chosen at a k-point that splits degenerate levels, and in PBEsol unless another came close there, so a higher one may be the true one. Only its likeliest places were calculated, so a lower one may have been missed. Only the nearest neighbours are listed, so longer bonds may be left out.", "The remaining notes are on the crystal's structure and ground state.", "The gap in r²SCAN is typically 20 to 30% too narrow, by our tests."], "caution": "Some of these results are doubtful; see the notes after them.", "values": {"stable_charges": null, "transition_levels": null, "formation_energy_with_fermi_level_at_valence_band_top_eV": null, "formation_energy_with_fermi_level_in_mid_gap_eV": null}, "structure": {"cell": {"a": 3.078, "c": 40.289}, "sites": [["Si", "2a", 0, 0, 0], ["Si", "2a", 0, 0, 0.125], ["Si", "2a", 0, 0, 0.2501], ["Si", "2b", "1/3", "2/3", 0.0625], ["Si", "2b", "1/3", "2/3", 0.3125], ["Si", "2b", "1/3", "2/3", 0.4376], ["Si", "2b", "1/3", "2/3", 0.6876], ["Si", "2b", "1/3", "2/3", 0.8751], ["C", "2a", 0, 0, 0.0469], ["C", "2a", 0, 0, 0.1719], ["C", "2a", 0, 0, 0.297], ["C", "2b", "1/3", "2/3", 0.1095], ["C", "2b", "1/3", "2/3", 0.3594], ["C", "2b", "1/3", "2/3", 0.4844], ["C", "2b", "1/3", "2/3", 0.7346], ["C", "2b", "1/3", "2/3", 0.9221]], "relaxed_in": "r²SCAN", "starting_structure": "a calculated one from the Materials Project"}, "ground_state": {"method": "r²SCAN", "program": "our DFT code", "energy_above_hull_meV_per_atom": 0, "magnetic_order": "none"}, "notes_on_the_results": {"notes": ["The band edges are HSE06's, by our DFT code, 2.9 eV apart. Aligned by the mean electrostatic potential, HSE06's valence-band top lies 0.49 eV below r²SCAN's, and its conduction-band bottom 0.03 eV above r²SCAN's, whose gap is 2.35 eV with the supercell's settings. Unless it is said below, a deep level stays put while those edges move, so its depth changes by that edge's shift.", "The defect's levels aren't settled, since at a charge of +4, +2 and −2 a run didn't finish or didn't settle.", "The study goes on without counting those runs of the defect, so none of the numbers below is settled. That leaves no calculated state at a charge of +4, though one there may be stable. It may lie far lower, so any formation energy below may be far too high, and any charge beyond those that were calculated is a guess. As the Fermi level rises through the gap, the defect's charge goes from +1 to 0, then −2. (+1/0) lies 1.67 eV above the valence-band top and 1.20 eV below the conduction-band bottom. (0/−2) lies 2.81 eV above the valence-band top and 0.06 eV below the conduction-band bottom. It takes more than one electron at once, but there the charge −1 lies 0.01 eV higher, so near that a negative U isn't shown.", "At a charge of +1, with one unpaired electron and 51% of the atoms' spin on one C, it has 1 C at 1.31 Å. At a charge of 0, with two unpaired electrons and 69% of the atoms' spin on two C, it has 1 C at 1.36 Å. At a charge of −2, it has 1 C at 1.41 Å and 1 Si at 1.68 Å.", "Formation energy, not settled: 6.34 eV with the Fermi level in mid-gap (4.90 eV at the valence-band top and 6.46 eV at the conduction-band bottom), under the conditions of growth that favour the defect most, with a chemical potential, counted from the element at 0 K, of 0.00 eV for C, in equilibrium with elemental C. Under the conditions that favour it least, it costs 0.60 eV more.", "At a charge of 0 the defect can capture a hole from the valence-band top, which frees 1.67 eV. Its luminescence isn't settled, since its levels aren't, so these numbers are only for information. The atoms then move, by 1.2 amu^½ Å in mass-weighted distance, and give 0.38 eV to phonons, so the emission peaks at 1.30 eV. By the forces that set off that motion, the phonons' mean energy is 110 meV, and so the Huang–Rhys factor is 3.4. That makes the band 0.48 eV wide at half its height in the cold, and 0.49 eV at 300 K. The two states' parabolas cross 1.1 eV up, which is the classical barrier to capture without light. Any error in HSE06's gap passes into these energies.", "At a charge of +4, +2 and −2 at least one starting structure didn't settle, or rearranged the whole cell, and is left out. That near the conduction-band bottom, and at so high a charge, (0/−2) may not lie in the gap at all, given the error of the correction for the cell's size.", "The remaining notes are on the crystal's structure and ground state.", "One structure of this formula that might lie lower, SiC (a second form in space group R3m, with 98 atoms in its primitive cell), went uncalculated, so the energy above the hull may be too low."]}, "run_times": {"this_property": ["Our DFT code, r²SCAN single point (32 atoms, 64 k-points): 8 s on 4 vCPUs (AMD EPYC).", "Our DFT code, HSE06 single point (32 atoms, 64 k-points): 62 s on 16 vCPUs (AMD EPYC).", "Our DFT code, r²SCAN single point with band energies (32 atoms, 100 k-points, bands at 4 k-points): 11 s on 4 vCPUs (AMD EPYC).", "Our DFT code, r²SCAN DFPT Γ-point phonons, permittivity and Born charges with their ground state (32 atoms, 64 k-points, further k-points of its own for the field's response): 94 s on 16 vCPUs (AMD EPYC).", "pydefect, finite-size charge corrections, 22 runs: 3 to 7 s each on 4 vCPUs, summing to 1.7 min.", "Its runs, timed or not, include those on the perfect crystal, and any on an element, but not those behind its hull of competing phases."]}}